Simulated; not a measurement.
{"what": "the Si 2p, N 1s and O 1s XPS lines at a defect", "defect": "Si in place of Ti", "place": "0.9 Å from the electrode's outer plane at interface 1", "stack": "amorphous HfO₂ between TiN(001) electrodes with 5.2 more O per nm²", "series": ["XPS lines: The electrode's outermost Ti site at interface 1, in a stack of amorphous HfO₂ between TiN(001) electrodes with 5.2 more O per nm², by what takes it"], "model": "The clean cell has 301 atoms and an area of 116 Å², with sides of 10.8 and 10.8 Å. It repeats the electrode and the oxide with no vacuum, so it's a shorted capacitor with two interfaces, whose outer planes of metal are 20.0 Å apart. The electrode is 5 atomic planes of rock-salt TiN(001). It has r²SCAN's lattice. The oxide has 6 O atoms beyond its formula for each interface. So thin a glass lies partly in layers along the electrodes. In r²SCAN this glass's bands lie about 0.3 eV higher in its middle than near its faces, which a charged defect feels. The learned potential PET-MAD melted the oxide and cooled it over 19 ps to its bulk's density, with springs that kept the electrode whole and the layers from mixing. r²SCAN took the lowest of 3 such stacks, tried 14 local disturbances on it (none of the last round lowered it by over 0.06 eV), and relaxed its atoms and period. It is one model, and a real interface has many structures. A barrier comes from a straight line through the oxide's inner potentials, extended towards the metal, though in a glass they can bend. ", "method": "XPS binding energies by ΔSCF in VASP 6.6.1, with plane waves to 420 eV and PAW potentials, in the meta-GGA r²SCAN, the meta-GGA LAK and the GGA PBEsol, each self-consistent. A binding energy is the total energy with one core electron taken from one atom, less the ground state's, with the atoms held. The valence electrons relax about the hole. The hole is spherical and has no spin, and the other core electrons are frozen, so there are no multiplets, spin–orbit splittings, satellites or widths. The structures were relaxed beforehand in our DFT code's r²SCAN. The runs have the one k-point (¼, ¼, 0), 0.2 eV of Gaussian smearing and no spin. The electron goes to the Fermi level, so the cell stays neutral. The hole's periodic images are removed by this study's own model of a Gaussian charge between grounded plates, with the oxide's calculated optical permittivity. The metal's electrons screen the hole, partly on its own atom, whose gain is counted in the bands within about 1 eV of the Fermi level. Holes are made only in the metal and within about 5.5 Å of it, since in so small a cell a further one and its images can pull the oxide's conduction band down to the Fermi level. The defect has the lowest form that a search found near its site, from starts that were built by rule or proposed by learned potentials. It's named as it was built, and its bonds show what it became. Only a few of the added and near atoms have a hole. Most near ones were picked for a bond to an added atom or for the largest change of their potential in our DFT code, so they aren't typical. The Fermi level sets its charge. Its own images are removed by that model too, with the static permittivity and a charge that is fitted to the far atoms' levels. The PAW files are Hf_sv_GW, N, O, Si_GW and Ti_sv. Where mixing didn't settle, a run went on by direct minimisation, and any error from FEXCP is that first try's.", "known_errors": "Against measurements, this study's HSE06 values (r²SCAN's at metals) were off on average by 0.32 eV (28.4%) in 55 shifts of atoms at interfaces or defects (with the right sign in 50 of the 51 of 0.3 eV or more), 0.33 eV (12.1%) in 16 shifts between layers (with the right sign in 16 of the 16 of 0.3 eV or more) and 0.42 eV (42% of a typical shift of 1 eV) in 38 lines counted from another element's or from a metal's Fermi level. Our marks are 25% with nine right signs in ten for each of the first two groups, and 0.5 eV for the third. By those, the first misses. Without GeO₂'s values, whose miss led us to change Ge's PAW file, the first group was 0.29 eV (26.6%) off, and the first misses. 49 more measured values have no calculated one. A measured peak's assignment to a bonding is itself often inferred, and some were measured on another shell, as Ga's and Ge's 3d. Of the shifts in the first two groups, Si's 36 were 0.20 eV (10.8%) off; O's 12 were 0.50 eV (32.1%) off. As a test of the frozen core, HSE06's shifts between gas molecules were set against all-electron ΔSCF in PySCF: Si 2p was, on average over 5 shifts, 0.26 eV (12%) too large; N 1s was, on average over 5 shifts, 0.07 eV (2%) off; O 1s was, on average over 15 shifts, 0.02 eV (1%) off. The oxide's binding energies include this model's interface dipole, and are probably too high: against 18 measurements, such stacks' barriers for electrons in our DFT code's HSE06 were 0.8 eV off on average (25%) with oxidised interfaces and 1.3 eV (42%) with stoichiometric ones, mostly too low. In r²SCAN, in two stacks on Ru, a 4 × 4 mesh of k-points lowered the metal's line by 0.12 to 0.13 eV, which can be most of a metal atom's shift, and six of the oxide's by up to 0.06 eV (6% of a shift of 1 eV). In four stacks, twice the area moved eight of the oxide's lines by −0.07 to +0.12 eV. It raised most those whose hole draws part of an electron into the oxide, as happens where the barrier is low. ", "notes": ["With the defect, Si302 lies 1.6 Å from the site of Ti117, on which it was put; 12 bonds beyond the defect's own atoms have formed or broken, so the changes include a rearrangement of the stack.", "In r²SCAN this glass's bands lie about 0.3 eV higher in its middle than near its faces, which a charged defect feels. "], "conventions": "A shift is positive where the binding energy is higher, and counts from a layer's mean line in the clean stack: N 1s from that of the electrode and O 1s from that of the amorphous HfO₂. A mean line is that of the layer's regular inner atoms, with their mean initial state and the mean screening of up to three of them. In the oxide they are those 3 to 5.5 Å from the metal, which screens them more than it would a thick film, and so unevenly that this zero is uncertain by a few tenths of an eV. A shift's initial-state part is that of the core's Kohn–Sham level in the ground state, and its final-state part is the rest, which comes from how the hole is screened. Each binding energy is calculated as a difference from the same line in a gas, and put on an absolute scale by the measured Si 2p at 107.3 eV in SiH₄ (as given in Ozaki, arXiv:1607.05544, 2016), N 1s at 405.56 eV in NH₃ (as given in Huang, J. Chem. Theory Comput., 20, 7990, 2024) and O 1s at 539.9 eV in H₂O (as given in Huang, J. Chem. Theory Comput., 20, 7990, 2024). A shift uses no measured value. Bader charges are our DFT code's, in r²SCAN, without the hole. Atoms keep their numbers in the clean stack. A depth counts from the plane that divides two layers, which an interface's own atoms can lie on either side of. Added atoms follow the last. A change is an atom's binding energy with the defect, less its own in the clean stack. Places in Å count from the defect's centre, with z across the layers.", "mean_lines_of_the_clean_stack": [{"line": "N 1s", "layer": "electrode", "inner_atoms": 13, "of_which_a_hole_counts_in_the_mean": 1, "shift_eV": "the zero", "N 1s binding energy from the Fermi level, eV": {"r²SCAN": 397.29, "LAK": 397.24, "PBEsol": 397.5}, "standard_deviation_of_their_initial_state_shifts_in_PBEsol_eV": 0.02}, {"line": "O 1s", "layer": "amorphous HfO₂", "inner_atoms": 31, "of_which_a_hole_counts_in_the_mean": 3, "shift_eV": "the zero", "O 1s binding energy from the Fermi level, eV": {"r²SCAN": 530.04, "LAK": 530.01, "PBEsol": 530.18}, "standard_deviation_of_their_initial_state_shifts_in_PBEsol_eV": 0.27, "part of the line that is screening by the other layers, in the continuum model, eV": -0.31}], "the_same_atoms_in_the_clean_stack": [{"atom": "N113", "place": "in the electrode's outer plane at interface 1", "bonds_angstrom": {"Ti95": 2.051, "Ti125": 2.118, "Ti118": 2.119, "Ti124": 2.151, "Ti117": 2.152}, "bader_charge": -1.66, "N 1s shift, eV": {"r²SCAN": -0.99, "LAK": -1.02, "PBEsol": -0.94}, "parts_of_PBEsol's_shift_eV": {"initial_state": -0.85, "final_state": -0.09}, "N 1s binding energy from the Fermi level, eV": {"r²SCAN": 396.3, "LAK": 396.22, "PBEsol": 396.55}}, {"atom": "O223", "place": "2.0 Å into the amorphous HfO₂ from the electrode's outer plane at interface 1", "bonds_angstrom": {"Ti117": 1.729, "Hf160": 2.11}, "bond_angles_degrees": [128], "bader_charge": -1.12, "O 1s shift, eV": {"r²SCAN": -0.62, "LAK": -0.59, "PBEsol": -0.62}, "parts_of_PBEsol's_shift_eV": {"initial_state": 0.11, "final_state": -0.73}, "O 1s binding energy from the Fermi level, eV": {"r²SCAN": 529.41, "LAK": 529.42, "PBEsol": 529.56}, "its_gain_of_electrons_with_the_hole_in_r²SCAN": 0.0}], "with_the_defect": [{"place": "0.9 Å outside the electrode's outer plane at interface 1", "new_bonds_angstrom": {"N112–Si302": 1.77, "N113–Si302": 1.74, "Ti124–O188": 2.07, "Ti124–O192": 2.11, "Ti124–O216": 1.94, "Ti124–O287": 1.91, "O132–Si302": 1.68, "Hf176–O223": 2.27, "Hf176–O292": 2.18, "O223–Si302": 1.66}, "broken_bonds_angstrom": {"N90–Ti124": 4.67, "N112–Ti124": 4.61, "N113–Ti124": 3.65, "N120–Ti124": 3.69, "Hf164–O192": 3.05, "Hf176–O216": 2.9}, "atoms_with_a_hole": [{"atom": "Si302", "which": "added", "place": "0.9 Å outside the electrode's outer plane at interface 1", "bonds_angstrom": {"O223": 1.66, "O132": 1.684, "N113": 1.74, "N112": 1.769}, "bader_charge": 3.22, "Si 2p binding energy from the Fermi level, eV": {"r²SCAN": 101.51, "LAK": 101.64, "PBEsol": 101.33}}, {"atom": "N113", "which": "bonded to the added Si", "place": "in the electrode's outer plane at interface 1", "bonds_angstrom": {"Si302": 1.74, "Ti95": 2.028, "Ti118": 2.095, "Ti125": 2.108}, "bader_charge": -1.9, "N 1s shift, eV": {"r²SCAN": -1.12, "LAK": -1.12, "PBEsol": -1.14}, "parts_of_PBEsol's_shift_eV": {"initial_state": -1.38, "final_state": 0.24}, "N 1s binding energy from the Fermi level, eV": {"r²SCAN": 396.17, "LAK": 396.12, "PBEsol": 396.36}, "change_eV": {"r²SCAN": -0.13, "LAK": -0.1, "PBEsol": -0.2}, "parts_of_PBEsol's_change_eV": {"initial_state": -0.53, "final_state": 0.33}}, {"atom": "O223", "which": "bonded to the added Si", "place": "2.0 Å into the amorphous HfO₂ from the electrode's outer plane at interface 1", "bonds_angstrom": {"Si302": 1.66, "Hf160": 2.228, "Hf176": 2.269}, "bond_angles_degrees": [97, 97, 147], "bader_charge": -1.54, "O 1s shift, eV": {"r²SCAN": 0.58, "LAK": 0.66, "PBEsol": 0.47}, "parts_of_PBEsol's_shift_eV": {"initial_state": 0.3, "final_state": 0.17}, "O 1s binding energy from the Fermi level, eV": {"r²SCAN": 530.62, "LAK": 530.67, "PBEsol": 530.66}, "its_gain_of_electrons_with_the_hole_in_r²SCAN": 0.0, "change_eV": {"r²SCAN": 1.2, "LAK": 1.25, "PBEsol": 1.1}, "parts_of_PBEsol's_change_eV": {"initial_state": 0.19, "final_state": 0.91}}], "near_atoms_angstrom": {"Si302": [0.0, 0.0, 0.0], "O223": [0.51, 1.06, 1.17], "O132": [-0.8, -0.98, 1.11], "N113": [-1.23, 0.75, -0.98], "N112": [1.28, -0.88, -0.85], "Hf176": [-0.39, -0.01, 2.95], "Ti95": [-1.14, 0.67, -3.01], "Ti118": [-1.51, 2.82, -0.86], "Ti94": [1.24, -0.88, -2.96], "Ti125": [-3.28, 0.28, -0.9], "N83": [0.89, 1.13, -3.1], "O282": [-1.53, 2.9, 1.03], "N90": [-0.78, -1.35, -3.08], "Ti123": [1.61, -2.96, -0.81], "N107": [0.43, 3.29, -1.05], "Ti116": [3.39, -0.39, -0.69], "Ti124": [-2.8, -1.79, 1.11]}, "PBEsol's initial-state changes of the near atoms' lines, with no hole, eV": {"O223 1s": 0.19, "O132 1s": 0.46, "N113 1s": -0.53, "N112 1s": -0.39, "Hf176 4f": 0.53, "Ti95 2p": -0.02, "Ti118 2p": -0.04, "Ti94 2p": 0.09, "Ti125 2p": -0.09, "N83 1s": -0.26, "O282 1s": 0.01, "N90 1s": -0.29, "Ti123 2p": 0.19, "N107 1s": -0.33, "Ti116 2p": 0.12, "Ti124 2p": 0.72}}], "agreement_of_the_functionals_on_the_changes": {"margin": 0.1, "all methods": {"on_each_atom's_sign": {"agree": 1, "disagree": 0, "too_close_to_tell": 1}, "on_each_pair's_order": {"agree": 1, "disagree": 0}}, "LAK against r²SCAN": {"on_each_atom's_sign": {"agree": 1, "disagree": 0, "too_close_to_tell": 1}, "on_each_pair's_order": {"agree": 1, "disagree": 0}, "mean_difference": 0.04, "mean_absolute_difference_as_percent_of_the_mean_size": 6.0, "mean_absolute_difference_in_changes_between_atoms_as_percent_of_their_mean_size": 1.5}, "PBEsol against r²SCAN": {"on_each_atom's_sign": {"agree": 2, "disagree": 0}, "on_each_pair's_order": {"agree": 1, "disagree": 0}, "mean_difference": -0.085, "mean_absolute_difference_as_percent_of_the_mean_size": 12.8, "mean_absolute_difference_in_changes_between_atoms_as_percent_of_their_mean_size": 2.3}}, "median minutes for one hole on 32 CPUs, with each functional starting from the last one's orbitals": {"PBEsol": 15.2, "r²SCAN": 9.8, "LAK": 10.2}, "run_times": ["single points of the ground state in VASP, in PBEsol, then r²SCAN, then LAK, 2 runs (301 atoms): 2,276 to 3,814 s each on 32 vCPUs (AMD EPYC).", "single points with a core hole in VASP, in PBEsol, then r²SCAN, then LAK, 9 runs (301 atoms): 1,600 to 3,187 s each on 32 vCPUs (AMD EPYC, Intel Xeon)."]}